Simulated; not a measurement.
{"formula": "ZrCoNiZn", "space_group": "F-43m", "property": "relaxed structure and formation energy", "method": {"name": "r²SCAN", "program": "dft", "known_error": "On magnetic metals in our tests, it missed measured formation enthalpies by 0.08 eV per atom and volumes by 2% on average. Its competing phases and elements may have used any of our builds. Put on one zero, their energies agreed within 0.13 meV per atom in nine of ten, but about one magnetic run in fifty ended in another state."}, "notes": ["A learned potential took the relaxation's first steps, and DFT finished it. No distortion of lower symmetry was looked for, except any that an order of spins or orbitals brings, so the crystal may be unstable against one.", "The hull is built from a list of measured and predicted phases of these elements, in the same method. Most of those were relaxed by a learned potential and then loosely by DFT, which in a few left the potential's cell as it was.", "In our tests the cohesive energies of 22 transition metals missed by 0.4 eV per atom on average, and a compound carries its elements' errors in proportion.", "The states at the Fermi level are averaged over about 0.1 eV.", "Our list of phases has no other structure of this formula, so none was compared.", "r²SCAN puts the magnetic metals Cr, Fe and Co too low in energy beside many of their compounds, so one that has been made can seem unstable, most of all where that element is among its competing phases. In our tests, the formation energies of CoSb, Co₂P, Zr₂Co, HfCo₂, FeGe, FeSi and Cr₃Si lay about 0.1 to 0.2 eV per atom above measured ones, but those of Pt's alloys with Cr or Fe (CrPt₃, FePt, FePt₃ and Fe₃Pt) lay about as far below.", "r²SCAN can give a metal moments that are too large, or that the real one lacks, and can choose the wrong order."], "structure": {"cell": {"a": 6.061}, "sites": [["Zr", "4a", 0, 0, 0], ["Co", "4c", 0.25, 0.25, 0.25], ["Ni", "4d", 0.75, 0.75, 0.75], ["Zn", "4b", 0.5, 0.5, 0.5]], "relaxed_in": "r²SCAN", "before_relaxation": {"source": "a calculated one from the Open Quantum Materials Database", "space_group": "F-43m", "cell": {"a": 6.07}, "sites": [["Zr", "4a", 0, 0, 0], ["Co", "4c", 0.25, 0.25, 0.25], ["Ni", "4d", 0.75, 0.75, 0.75], ["Zn", "4b", 0.5, 0.5, 0.5]]}}, "values": {"formation_energy_eV_per_atom": -0.328, "energy_above_hull_meV_per_atom": 21, "cohesive_energy_eV_per_atom": 4.46, "band_gap_eV": 0.0, "states_at_fermi_level_per_eV_per_atom": 0.41, "unenhanced_sommerfeld_coefficient_mJ_per_K2_per_mol_of_atoms": 0.96, "density_g_per_cm3": 8.18, "volume_Å3_per_atom": 13.91, "magnetic_order": "antiferromagnetic", "kind_of_order_is_decided_in_this_method": true, "net_moment_μB_per_formula_unit": 0.0, "dimensions_of_bonding": 3, "is_polar": false, "nearest_neighbours_Å": {"Co–Zn": 2.62, "Zr–Co": 2.62, "Zr–Ni": 2.62}, "neighbours": {"Zr": "4 Co at 2.62 Å, 4 Ni at 2.62 Å and 6 Zn at 3.03 Å", "Co": "4 Zn at 2.62 Å, 4 Zr at 2.62 Å and 6 Ni at 3.03 Å", "Ni": "4 Zr at 2.62 Å, 4 Zn at 2.62 Å and 6 Co at 3.03 Å", "Zn": "4 Co at 2.62 Å, 4 Ni at 2.62 Å and 6 Zr at 3.03 Å"}, "lowest_mixture_of_other_formulas": [{"formula": "Zr2Ni2Zn3", "space_group": "C2/m", "share_of_atoms": 0.418, "formation_energy_eV_per_atom": -0.417, "structure_is_by_analogy": true}, {"formula": "Zr6Co23", "space_group": "Fm-3m", "share_of_atoms": 0.315, "formation_energy_eV_per_atom": -0.195, "structure_is_from": "the Materials Project"}, {"formula": "ZrNi2Zn", "space_group": "P6_3/mmc", "share_of_atoms": 0.25, "formation_energy_eV_per_atom": -0.432, "structure_is_by_analogy": true}, {"formula": "ZrNi2Zn3", "space_group": "P6/mmm", "share_of_atoms": 0.016, "formation_energy_eV_per_atom": -0.357, "structure_is_from": "Alexandria"}], "energy_above_that_mixture_meV_per_atom": 21}, "notes_on_the_results": {"notes": ["The formation energy is relative to ω-Zr (lower in r²SCAN than its usual form), ferromagnetic fcc Co (lower in r²SCAN than its usual form), ferromagnetic fcc Ni and hcp Zn."]}, "run_times": {"relaxation_and_ground_state": ["The learned potential PET-OMat, first guess at the structure, which DFT may not use (4 atoms): 8 s on 4 vCPUs (Intel Xeon).", "r²SCAN single point, 7 runs: from 4 s (4 atoms, 6×6×6 k-mesh, spin-polarised) to 42 s (16 atoms, 128 k-points, spin-polarised, light settings) on 4 vCPUs, summing to 2.3 min.", "r²SCAN relaxation (4 atoms, 9×9×9 k-mesh, spin-polarised, 5 steps): 15 s on 4 vCPUs (Intel Xeon).", "r²SCAN relaxation (4 atoms, 16×16×16 k-mesh, spin-polarised, 4 steps): 13 s on 16 vCPUs (AMD EPYC).", "r²SCAN single point with band energies (8 atoms, 768 k-points, bands at 193 k-points, spin-polarised): 13 s on 16 vCPUs (AMD EPYC).", "Together these used 18 vCPU-minutes."]}}